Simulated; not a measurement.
{"formula": "BaSn2S4", "space_group": "Pnma", "property": "band gap", "method": {"name": "HSE06, without phonons or spin–orbit coupling, but for the values that name the coupling", "program": "dft", "known_error": "In our tests on 150 semiconductors to which it gave 1 to 4 eV, HSE06 missed the measured gap by 0.3 eV on average, and was up to about 1 eV too narrow in ionic ones."}, "notes": ["HSE06's band edges were sought on its k-mesh, at points where the ground state's bands lie at or near their edges, and where its own levels pointed to a narrower gap. So a place that symmetry doesn't fix is usually taken from those bands, and is only rough.", "The change that spin–orbit coupling makes to the gap is from HSE06 made self-consistent with it.", "Coordinates of k are in the reciprocal axes of the conventional cell."], "values": {"band_gap_eV": 2.04, "gap_type": "indirect", "valence_top_at": "Γ", "conduction_bottom_at": "near k = (0.18, 0, 0.27)", "least_direct_gap_eV": 2.16, "least_direct_gap_at": "near k = (0, 0, 0.22)", "band_gap_with_spin_orbit_eV": 2.03, "least_direct_gap_with_spin_orbit_eV": 2.15}, "structure": {"cell": {"a": 14.942, "b": 8.839, "c": 6.649}, "sites": [["Ba", "4c", 0.2287, 0.25, 0.4689], ["Sn", "4a", 0, 0, 0], ["Sn", "4c", 0.419, 0.25, 0.9047], ["S", "4c", 0.0642, 0.25, 0.7548], ["S", "4c", 0.4219, 0.25, 0.2621], ["S", "8d", 0.1563, 0.5375, 0.2546]], "relaxed_in": "r²SCAN+rVV10", "starting_structure": "a calculated one from the Alexandria database"}, "ground_state": {"method": "r²SCAN+rVV10", "program": "dft", "energy_above_hull_meV_per_atom": 102, "band_gap_eV": 1.52, "band_gap_with_spin_orbit_eV": 1.52, "magnetic_order": "none"}, "notes_on_the_results": {"notes": ["At their nearest, the two edges' k-points lie 0.27 Å⁻¹ apart."]}, "run_times": {"this_property": ["HSE06 single point with band energies, 2 runs (28 atoms): 21 s (6 k-points, bands at 2 k-points) and 30 s (8 k-points, bands at 6 k-points) on 32 vCPUs (AMD EPYC).", "HSE06+SOC single point with band energies (28 atoms, 6 k-points, bands at 2 k-points): 97 s on 32 vCPUs (AMD EPYC).", "Together these used 79 vCPU-minutes."]}}